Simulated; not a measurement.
{"series": "Permittivity and gap: perovskite SrTiO₃, as a (hkl) film clamped to the lattice of SrMoO₃", "what_changes": "the film's plane", "about": "These values are gathered from the members' own records, and the series may have further members that aren't given here. A pair of members is compared in the methods that have both. The methods disagree on it if two put it in opposite orders, each by more than any stated margin, and it's otherwise too close to tell if one is within that margin. Signs are counted likewise. A percentage is null where the mean size is within the margin. Agreement between methods doesn't show that they're right.", "quantities": [{"quantity": "1000 over the static permittivity normal to the film", "methods_and_checks": ["DFT in VASP at 0 K, in small ordered cells, from structures that the learned potential PET-MAD proposed. Each functional has its own relaxations. A ferroelectric cell's permittivity is that of one frozen domain. So a dopant or strain that makes it more polar can lower it here, and yet raise it at room temperature, by bringing the Curie point nearer. No such permittivity has a check against measurements. Of the checks against measurements that bear on such cells, r²SCAN+rVV10 passed 2 and missed 3, as the members' records say. Undoped SrTiO₃ is slightly ferroelectric here in r²SCAN+rVV10 and PBEsol, but not in the LDA, so a change that undoes this can raise its permittivity. The real crystal isn't polar even when cold, because of its ions' quantum motion, which is left out here."], "members": [{"member": "(001)", "note": "By formal charges, its ions' shifts give a polarisation in µC/cm² of 21.8 in r²SCAN+rVV10, 23 in PBEsol and 20.4 in the LDA. Its own record lists a doubt.", "r²SCAN+rVV10": 8.5, "PBEsol": 6.9, "LDA": 9.5}, {"member": "(110)", "note": "By formal charges, its ions' shifts give a polarisation in µC/cm² of 18.9 in r²SCAN+rVV10, 20.8 in PBEsol and 15.2 in the LDA. Its own record lists a doubt.", "r²SCAN+rVV10": 6.8, "PBEsol": 8.3, "LDA": 3.8}, {"member": "(111)", "note": "By formal charges, its ions' shifts give a polarisation in µC/cm² of 18.4 in r²SCAN+rVV10, 19.9 in PBEsol and 12.3 in the LDA. Its own record lists a doubt.", "r²SCAN+rVV10": 8.4, "PBEsol": 8.4, "LDA": 2.7}], "agreement": {"margin": 0.3, "all methods": {"on_each_member's_sign": {"agree": 3, "disagree": 0}, "on_each_pair's_order": {"agree": 0, "disagree": 3}}, "PBEsol against r²SCAN+rVV10": {"on_each_member's_sign": {"agree": 3, "disagree": 0}, "on_each_pair's_order": {"agree": 0, "disagree": 1, "too_close_to_tell": 2}, "mean_difference": -0.0333, "mean_absolute_difference_as_percent_of_the_mean_size": 13.1, "mean_absolute_difference_in_changes_between_members_as_percent_of_their_mean_size": 182.4}, "LDA against r²SCAN+rVV10": {"on_each_member's_sign": {"agree": 3, "disagree": 0}, "on_each_pair's_order": {"agree": 1, "disagree": 1, "too_close_to_tell": 1}, "mean_difference": -2.57, "mean_absolute_difference_as_percent_of_the_mean_size": 40.9, "mean_absolute_difference_in_changes_between_members_as_percent_of_their_mean_size": 394.1}}}, {"quantity": "1000 over the mean static permittivity", "methods_and_checks": ["DFT in VASP at 0 K, in small ordered cells, from structures that the learned potential PET-MAD proposed. Each functional has its own relaxations. A ferroelectric cell's permittivity is that of one frozen domain. So a dopant or strain that makes it more polar can lower it here, and yet raise it at room temperature, by bringing the Curie point nearer. No such permittivity has a check against measurements. Of the checks against measurements that bear on such cells, r²SCAN+rVV10 passed 2 and missed 3, as the members' records say. Undoped SrTiO₃ is slightly ferroelectric here in r²SCAN+rVV10 and PBEsol, but not in the LDA, so a change that undoes this can raise its permittivity. The real crystal isn't polar even when cold, because of its ions' quantum motion, which is left out here."], "members": [{"member": "(001)", "note": "By formal charges, its ions' shifts give a polarisation in µC/cm² of 21.8 in r²SCAN+rVV10, 23 in PBEsol and 20.4 in the LDA. Its own record lists a doubt.", "r²SCAN+rVV10": 10.7, "PBEsol": 9.6, "LDA": 9.1}, {"member": "(110)", "note": "By formal charges, its ions' shifts give a polarisation in µC/cm² of 18.9 in r²SCAN+rVV10, 20.8 in PBEsol and 15.2 in the LDA. Its own record lists a doubt.", "r²SCAN+rVV10": 6.9, "PBEsol": 8.4, "LDA": 3.4}, {"member": "(111)", "note": "By formal charges, its ions' shifts give a polarisation in µC/cm² of 18.4 in r²SCAN+rVV10, 19.9 in PBEsol and 12.3 in the LDA. Its own record lists a doubt.", "r²SCAN+rVV10": 6.0, "PBEsol": 5.8, "LDA": 1.9}], "agreement": {"margin": 0.3, "all methods": {"on_each_member's_sign": {"agree": 3, "disagree": 0}, "on_each_pair's_order": {"agree": 3, "disagree": 0}}, "PBEsol against r²SCAN+rVV10": {"on_each_member's_sign": {"agree": 3, "disagree": 0}, "on_each_pair's_order": {"agree": 3, "disagree": 0}, "mean_difference": 0.0667, "mean_absolute_difference_as_percent_of_the_mean_size": 11.9, "mean_absolute_difference_in_changes_between_members_as_percent_of_their_mean_size": 55.3}, "LDA against r²SCAN+rVV10": {"on_each_member's_sign": {"agree": 3, "disagree": 0}, "on_each_pair's_order": {"agree": 3, "disagree": 0}, "mean_difference": -3.07, "mean_absolute_difference_as_percent_of_the_mean_size": 39.0, "mean_absolute_difference_in_changes_between_members_as_percent_of_their_mean_size": 53.2}}}, {"quantity": "the permittivity between fields of ±1 MV/cm normal to the film", "methods_and_checks": ["DFT in VASP at 0 K, in small ordered cells, from structures that the learned potential PET-MAD proposed. Each functional has its own relaxations. Of the checks against measurements that bear on such cells, r²SCAN+rVV10 passed none and missed 1, as the members' records say."], "members": [{"member": "(001)", "note": "Its own record lists a doubt.", "r²SCAN+rVV10": 108.0, "PBEsol": 124.0, "LDA": 98.2}, {"member": "(110)", "note": "The field switches it in every functional. Its own record lists a doubt.", "r²SCAN+rVV10": 257.0, "PBEsol": 288.0, "LDA": 233.0}, {"member": "(111)", "note": "The field switches it in every functional. Its own record lists a doubt.", "r²SCAN+rVV10": 359.0, "PBEsol": 389.0, "LDA": 318.0}], "agreement": {"margin": 9.5, "all methods": {"on_each_member's_sign": {"agree": 3, "disagree": 0}, "on_each_pair's_order": {"agree": 3, "disagree": 0}}, "PBEsol against r²SCAN+rVV10": {"on_each_member's_sign": {"agree": 3, "disagree": 0}, "on_each_pair's_order": {"agree": 3, "disagree": 0}, "mean_difference": 25.7, "mean_absolute_difference_as_percent_of_the_mean_size": 10.6, "mean_absolute_difference_in_changes_between_members_as_percent_of_their_mean_size": 6.0}, "LDA against r²SCAN+rVV10": {"on_each_member's_sign": {"agree": 3, "disagree": 0}, "on_each_pair's_order": {"agree": 3, "disagree": 0}, "mean_difference": -24.9, "mean_absolute_difference_as_percent_of_the_mean_size": 10.3, "mean_absolute_difference_in_changes_between_members_as_percent_of_their_mean_size": 12.4}}}, {"quantity": "the gap, in eV", "methods_and_checks": ["DFT in VASP at 0 K, in small ordered cells, from structures that the learned potential PET-MAD proposed. Each functional has its own relaxations, but for the hybrids and any G₀W₀, which are on the r²SCAN+rVV10 structures. Of the checks against measurements that bear on such cells, HSE06 passed 1 and missed none, as the members' records say."], "members": [{"member": "(001)", "note": "Its own record lists a doubt.", "r²SCAN+rVV10": 2.59, "PBEsol": 2.23, "LDA": 2.18, "HSE06": 3.72, "dielectric-dependent hybrid": 3.72}, {"member": "(110)", "note": "Its own record lists a doubt.", "r²SCAN+rVV10": 2.53, "PBEsol": 2.22, "LDA": 2.0, "HSE06": 3.65, "dielectric-dependent hybrid": 3.64}, {"member": "(111)", "note": "Its own record lists a doubt.", "r²SCAN+rVV10": 2.47, "PBEsol": 2.14, "LDA": 2.03, "HSE06": 3.59, "dielectric-dependent hybrid": 3.57}], "agreement": {"margin": 0.02, "all methods": {"on_each_member's_sign": {"agree": 3, "disagree": 0}, "on_each_pair's_order": {"agree": 1, "disagree": 1, "too_close_to_tell": 1}}, "PBEsol against r²SCAN+rVV10": {"on_each_member's_sign": {"agree": 3, "disagree": 0}, "on_each_pair's_order": {"agree": 2, "disagree": 0, "too_close_to_tell": 1}, "mean_difference": -0.333, "mean_absolute_difference_as_percent_of_the_mean_size": 13.2, "mean_absolute_difference_in_changes_between_members_as_percent_of_their_mean_size": 41.7}, "LDA against r²SCAN+rVV10": {"on_each_member's_sign": {"agree": 3, "disagree": 0}, "on_each_pair's_order": {"agree": 2, "disagree": 1}, "mean_difference": -0.46, "mean_absolute_difference_as_percent_of_the_mean_size": 18.2, "mean_absolute_difference_in_changes_between_members_as_percent_of_their_mean_size": 100.0}, "HSE06 against r²SCAN+rVV10": {"on_each_member's_sign": {"agree": 3, "disagree": 0}, "on_each_pair's_order": {"agree": 3, "disagree": 0}, "mean_difference": 1.12, "mean_absolute_difference_as_percent_of_the_mean_size": 44.4, "mean_absolute_difference_in_changes_between_members_as_percent_of_their_mean_size": 8.3}, "dielectric-dependent hybrid against r²SCAN+rVV10": {"on_each_member's_sign": {"agree": 3, "disagree": 0}, "on_each_pair's_order": {"agree": 3, "disagree": 0}, "mean_difference": 1.11, "mean_absolute_difference_as_percent_of_the_mean_size": 44.0, "mean_absolute_difference_in_changes_between_members_as_percent_of_their_mean_size": 25.0}}}]}